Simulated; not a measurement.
{"formula": "CuCo4InSe8", "space_group": "F-43m", "property": "lattice thermal conductivity", "of": {"temperature_K": 300}, "method": {"name": "the phonons' Boltzmann equation with three-phonon, four-phonon and isotope scattering, and wave-like tunnelling between branches, on forces from r²SCAN", "program": "The DFT code, phono3py 4.13 and FourPhonon 1.3, with our own scripts for the force constants", "known_error": "In our test of r²SCAN near 300 K on 44 crystals that are bonded in three dimensions, it lay typically 13% above single crystals' measured values and 50% above polycrystals', and one in ten was off by a factor of 2."}, "notes": ["The crystal is taken as perfectly ordered, and any mixing of its elements on one kind of site, as in a solid solution, would usually lower the conductivity, and greatly if their masses differ widely.", "The conductivity is a mean over directions, for the perfect lattice as it is at 0 K, whether or not that survives to this temperature.", "The force constants were fitted to the forces in 56 randomly displaced supercells, with Born charges found by perturbation theory with r²SCAN.", "The strongest bonds set the cubic forces' share, which says little of a loosely held atom.", "The carriers' medians are weighted by the heat that each mode carries, and that of the free path needn't be the product of the other two. These medians follow whichever modes still carry the heat, so more scattering can raise them.", "Branches are counted from the lowest at each wavevector.", "The phonons' mesh has 729 wavevectors, and a listed mode's share of the heat is that of all its equivalent wavevectors together. The modes nearest Γ also stand for the longer waves that the mesh misses, so their shares, and those of the lowest frequencies, depend on the mesh.", "Tunnelling between branches is in the conductivity, and is left out of the shares of the heat and of the medians.", "An element's sites are numbered in the order in which the structure lists them.", "Wavevectors q are in the reciprocal axes of the conventional cell.", "The remaining notes are on the crystal's structure and ground state.", "r²SCAN puts Cu's and Ag's filled d levels too high, so such a compound's gap is typically 0.6 to 1.1 eV too narrow, and can close."], "structure": {"cell": {"a": 10.216}, "sites": [["Cu", "4a", 0, 0, 0], ["Co", "16e", 0.6277, 0.6277, 0.6277], ["In", "4c", 0.25, 0.25, 0.25], ["Se", "16e", 0.3935, 0.3935, 0.3935], ["Se", "16e", 0.8612, 0.8612, 0.8612]], "relaxed_in": "r²SCAN", "starting_structure": "a calculated one, made by putting other elements into a structure from the Materials Project or the Crystallography Open Database and relaxing it with the learned potential PET-OMat"}, "values": {"conductivity_W_per_m_K": 7.7, "isotopically_pure_conductivity_W_per_m_K": 7.8, "conductivity_in_100_nm_grains_W_per_m_K": 3.9, "frequency_below_which_heat_is_carried_in_100_nm_grains_cm-1": {"50%": 56, "90%": 134}, "percent_of_heat_by_the_lowest_three_branches_in_100_nm_grains": 75, "lattice_thermal_diffusivity_mm2_per_s": 3.8, "isochoric_heat_capacity_MJ_per_m3_K": 2.02, "heat_carriers": {"median_free_path_nm": 88, "median_speed_km_per_s": 2.4, "median_lifetime_ps": 33, "percent_of_heat_capacity_that_carries_half_the_heat": 0.88}, "frequency_below_which_heat_is_carried_cm-1": {"50%": 45, "90%": 112}, "percent_of_heat_by_frequency_cm-1": {"0 to 20": 11, "20 to 40": 32, "40 to 60": 32, "60 to 80": 11, "80 to 100": 3, "100 to 120": 3, "120 to 140": 3, "over 140": 5}, "percent_of_heat_by_branch": {"1": 33, "2": 32, "3": 21, "4": 1, "5": 2, "6": 0, "7 to 42": 11}, "modes_that_carry_the_most_heat": [{"branch": 3, "at": "q = (1/9, 1/9, 1/9)", "equivalent_wavevectors": 8, "frequency_cm-1": 31, "speed_km_per_s": 4.9, "lifetime_ps": 54, "percent_of_heat": 5.4}, {"branch": 1, "at": "q = (1/9, 1/9, 1/9)", "equivalent_wavevectors": 8, "frequency_cm-1": 15, "speed_km_per_s": 2.4, "lifetime_ps": 220, "percent_of_heat": 5.3}, {"branch": 2, "at": "q = (1/9, 1/9, 1/9)", "equivalent_wavevectors": 8, "frequency_cm-1": 15, "speed_km_per_s": 2.4, "lifetime_ps": 220, "percent_of_heat": 5.3}, {"branch": 3, "at": "q = (1/3, 1/9, 1/9)", "equivalent_wavevectors": 24, "frequency_cm-1": 56, "speed_km_per_s": 4.4, "lifetime_ps": 22, "percent_of_heat": 3.8}, {"branch": 3, "at": "q = (2/9, 0, 0)", "equivalent_wavevectors": 6, "frequency_cm-1": 33, "speed_km_per_s": 4.5, "lifetime_ps": 60, "percent_of_heat": 3.5}, {"branch": 1, "at": "q = (1/3, 1/9, 1/9)", "equivalent_wavevectors": 24, "frequency_cm-1": 31, "speed_km_per_s": 2.6, "lifetime_ps": 53, "percent_of_heat": 3.3}, {"branch": 2, "at": "q = (1/3, 1/9, 1/9)", "equivalent_wavevectors": 24, "frequency_cm-1": 32, "speed_km_per_s": 2.5, "lifetime_ps": 53, "percent_of_heat": 2.9}, {"branch": 3, "at": "q = (2/9, 2/9, 0)", "equivalent_wavevectors": 12, "frequency_cm-1": 49, "speed_km_per_s": 4.5, "lifetime_ps": 28, "percent_of_heat": 2.7}], "heat_capacity_weighted_anharmonic_linewidth_percent_of_frequency": 0.93, "cubic_forces_at_classical_thermal_displacements_percent_of_harmonic": 15, "four_phonon_percent_of_heat_carrying_phonons_scattering": 5, "tunnelling_percent_of_conductivity": 3}, "ground_state": {"method": "r²SCAN", "program": "dft", "energy_above_hull_meV_per_atom": 29, "magnetic_order": "none"}, "notes_on_the_results": {"notes": ["The conductivity would be 6% higher without four-phonon scattering, and 1% lower in the relaxation-time approximation.", "Our own correction for the longest sound waves, which phono3py's mesh samples poorly, gives 12% of the conductivity.", "The grains' walls are taken to scatter every phonon. The conductivity in grains includes 0.18 W/(m K) of tunnelling, which was calculated again with the walls' scattering added to the modes' widths.", "By the fitted force constants, the lowest optical mode at Γ is 93 cm⁻¹, with 48% of its kinetic energy on In, 30% on Se (17% on Se1 and 13% on Se2) and 20% on Cu; and the lowest mode of the waves that double the cell, at L, is 53 cm⁻¹, moving the atoms mostly across the wavevector, with 60% of its kinetic energy on Se (35% on Se1 and 25% on Se2), 20% on Co and 17% on In. A mode can be low because its atoms are heavy, so these shares needn't show which atom is held most loosely.", "A separate calculation of its harmonic spectrum, by frozen waves, found no imaginary mode at its own wavevectors."]}, "run_times": {"this_property": ["Drawing of randomly displaced supercells: 1 s on 4 vCPUs (Intel Xeon).", "r²SCAN single point, 35 runs: from 80 s to 13 min (both of those: 56 atoms, 16 k-points) on 4 vCPUs, summing to 2.6 h.", "r²SCAN single point, 3 runs: from 4 s (56 atoms, 16 k-points) to 5 s (70 atoms, 36 k-points) on one H100 GPU, summing to 14 s.", "r²SCAN single point, 22 runs: from 33 s (42 atoms, 24 k-points) to 4.0 min (70 atoms, 24 k-points) on 16 vCPUs, summing to 28 min.", "r²SCAN DFPT permittivity and Born charges with their ground state (14 atoms, 5×5×5 k-mesh, further k-points of its own for the field's response): 77 s on 4 vCPUs (Intel Xeon 6975P-C).", "phono3py and FourPhonon, phonon Boltzmann transport with three-phonon scattering and randomly sampled four-phonon processes, after a fit of force constants to given forces (14 atoms, 729 three-phonon q-points): 1.8 min on 16 vCPUs (AMD EPYC).", "Together these used 19 vCPU-hours and 14 s of an H100."]}}